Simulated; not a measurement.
{"formula": "HgCr2S4", "space_group": "Fd-3m", "property": "the electronic and static permittivities, Born charges and optical vibrations at Γ", "method": {"name": "the dielectric response, starting from the crystal as relaxed in HSE06+D3", "program": "our DFT code", "run_in": "HSE06+D3", "as_run": ["Our DFT code calculated the response to a field and the vibrations at Γ by perturbation theory in HSE06+D3, for the relaxed crystal, in its magnetic order. The force constants come from a coarser k-mesh than usual, on which soft polar vibrations come out too soft."], "by_quantity": ["birefringence: HSE06+D3, of the electrons alone, at long wavelengths; in size", "refractive index: HSE06+D3, of the electrons alone, at long wavelengths"], "in_general": "Perturbation theory gives the electronic permittivity and, except in most magnets, the Born charges. Where it can't take the ground state's functional, another stands in. Harmonic vibrations give the ions' part. Against measurements, r²SCAN's electronic permittivity was typically 5% off (HSE06's 2%), at worst 31% high or 66% low, and the top frequency 3%. Across 120 crystals, r²SCAN's static permittivity was typically 4% off below 20, and 21% above. Our DFT code gives the electrons' response and force constants. A repeat uses VASP. Our own scripts take slopes where runs give only forces or Berry phases, impose symmetry and sum rules, find the modes, and apply Gonze and Lee's formulas."}, "notes": ["Our DFT code calculated the response to a field and the vibrations at Γ by perturbation theory in HSE06+D3, for the relaxed crystal, in its magnetic order. The force constants come from a coarser k-mesh than usual, on which soft polar vibrations come out too soft."], "caution": "Some of these results are doubtful; see the notes after them.", "structure": {"origin_choice": 2, "cell": {"a": 10.181}, "sites": [["Hg", "8a", 0.125, 0.125, 0.125], ["Cr", "16d", 0.5, 0.5, 0.5], ["S", "32e", 0.2653, 0.2653, 0.2653]], "relaxed_in": "HSE06+D3", "starting_structure": "a calculated one from the Materials Project"}, "values": {"electronic_permittivity": 8.36, "static_permittivity": 11.7, "refractive_index": 2.892, "birefringence": 0, "lowest_optical_vibration_at_Γ_in_cm⁻¹": 71, "highest_vibration_at_Γ_without_the_longitudinal_shift_in_cm⁻¹": 405, "highest_vibration_at_Γ_with_the_longitudinal_shift_in_cm⁻¹": 405}, "notes_on_the_results": {"notes": ["Electronic permittivity ε∞, with the ions held: 8.36. Well below the gap and above the vibrations, the mean gives a refractive index of 2.892.", "Born charges in e, as means over directions: Hg +2.54, Cr +2.25 (principal values +1.58, +1.58 and +3.58), S −1.76.", "Static permittivity, with the ions free and the cell held: 11.7. Of the 3.31 that the ions add to the mean, 1.40 comes from the vibration at 342 cm⁻¹ (kinetic energy 53% Cr and 47% S), 1.34 from that at 79 cm⁻¹ (46% Hg, 28% S and 26% Cr) and 0.38 from that at 386 cm⁻¹ (63% S and 36% Cr). The polar vibrations' mean frequency, weighted by what each adds and taken over inverse squares, is 120 cm⁻¹.", "Optical vibrations at Γ, without the longitudinal shift, in cm⁻¹: 71 (×3), 79* (×3), 132 (×3), 212 (×2), 247* (×3), 249 (×3), 267 (×2), 284 (×3), 314 (×2), 317, 320 (×3), 342* (×3), 352 (×3), 386* (×3), 402, 405. Those marked * are infrared-active. The lowest one's kinetic energy is 97% Hg, and the highest one's 100% S. With the field that a long polar wave brings, the polar vibrations reach 402 cm⁻¹ at most, so the highest frequency is still the 405 of one that isn't polar."], "on_the_method": {"caveats": ["D3's coefficients change steeply with this crystal's size, which may have given it a false cell, energy, modulus or magnetic order."]}}, "run_times": {"this_calculation": ["Our DFT code, HSE06+D3 DFPT Γ-point phonons with their ground state (14 atoms, 16 k-points, spin-polarised): 3.4 min on 32 vCPUs (AMD EPYC).", "Our DFT code, HSE06 single point (14 atoms, 3×3×3 k-mesh, spin-polarised): 58 s on 16 vCPUs (Intel Xeon).", "Our DFT code, HSE06 DFPT permittivity and Born charges with their ground state (14 atoms, 3×3×3 k-mesh, 6×6×6 k-mesh for the field's response in a reduced basis, 2×2×2 k-mesh for the exact exchange in that response, spin-polarised): 8.9 min on 32 vCPUs (AMD EPYC).", "Together these used 6.8 vCPU-hours."]}}